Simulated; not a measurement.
{"step": "CH2CHCH* → CHCHCH* + H*", "face": "tetragonal MoSi₂(112)", "about": "Part of a network of reactions for the thermal atomic layer deposition of MoSi2 on itself. The slab was cut from the crystal at rev-vdW-DF2's lattice (a = 3.215, c = 7.867 Å), and is 8.3 Å thick, with its lowest 57% of atoms held and Si outermost. In rev-vdW-DF2 it had the lowest surface energy of 19 endings of 9 low-index faces that aren't polar, each in its smallest cell, at chemical potentials midway between those of the film's equilibria with its two neighbouring solids. In rev-vdW-DF2's tests of this slab with Cl, CO and an adatom, a finer k-mesh than the energies' moved an energy of adsorption by up to 0.02 eV (1.8%), a wider cell (where the site was the same) by 0.03 eV (2.3%), and more held layers by 0.09 eV (7.4%), where the percentages are of those energies' mean size. Its outer atoms shift off their symmetric places, in patterns that lie within 0.02 eV a cell of one another. The film is taken to be this form of the crystal, though it may grow in another, or be amorphous.", "method": "Plane-wave PAW DFT in our DFT code. rev-vdW-DF2 made the structures and vibrations, from starts that learned potentials proposed, and r²SCAN+rVV10, optB88-vdW and RPBE are single points on those structures. optB88-vdW is close kin to rev-vdW-DF2, so their agreement shows little, and RPBE has no dispersion, so it binds large fragments too weakly. A star marks what is adsorbed. Each fragment is alone in its cell on a clean face, where a film that grows is crowded and rough. Energies are electronic, with no zero-point energy unless they say so. The slab is Mo24Si60, with its lowest 48 atoms held, in a cell of 1.24 nm² by 25 Å, with a dipole correction. Its k-mesh is 2×2 shifted for structures and 3×3 for energies, which are extrapolated from a Gaussian smearing of 0.2 eV. Each energy had a search for lower electronic states. rev-vdW-DF2's also tested for a magnet, and the other methods have spin only where it found one. Wavenumbers are with the slab held still, so by the reduced mass the stretch of a bond to one of its atoms is too low, by up to about half where that atom is much the lighter. Reactants and products are each at their lowest found, and apart, from runs that aren't among those timed here. Atoms count as bonded within 1.22 times the sum of their covalent radii plus 0.1 Å, and hollows of different stacking aren't told apart.", "search": "The learned potential PET-MAD began 18 scans and 40 guesses with the bonds half made, and refined the lowest, which it also tried at 24 other places. Another learned potential climbed from 32 copies of the lowest tops. DFT tried 3 of the lowest paths, and a lower one may exist. Moves between sites and conformers are taken to be faster than the step. One calculator jumped between all these structures, which is the likely cause of any warning on its trajectory's energy.", "known_errors": ["Against 15 barriers of small molecules on Ru, Rh, Ir and NiAl, derived from measurements (three are those of functionals that match molecular beams, one of them RPBE), the mean absolute error was 0.41 eV (46% of the mean size) in rev-vdW-DF2, 0.50 (55%) in r²SCAN+rVV10, 0.35 (39%) in optB88-vdW and 0.16 (18%) in RPBE. On average rev-vdW-DF2 put the 7 from the gas 0.56 eV (77%) too low, the 5 splittings on the surface 0.29 eV (31%) too low and the 3 recombinations 0.28 eV (22%) too high. In rev-vdW-DF2, 29 differences between them of over 0.2 eV (0.87 on average) were 58% off, and 86% had the right sign. So rev-vdW-DF2 missed our pass mark (0.2 eV and 25%, with differences under 50% off and 85% right in sign). RPBE met it. Trends between faces are barely tested. No measured case had a halogen, a precursor or a large ligand, or was on Mo or a silicide.", "A random 162 steps were searched again on PET-MAD alone, about three times as hard and from another seed. In rev-vdW-DF2 its top was over 0.1 eV lower (about 14% of a typical barrier) in 24, and that much higher in 11. Only 10 of the lower ones were converged saddles that lead to the products, and those were at most 0.5 eV lower.", "As a test of the program alone, VASP made r²SCAN+rVV10 single points on the same structures for 1099 steps of smaller fragments without spin. Its barriers differed from our DFT code's by a mean 0.004 eV (0.6% of their mean size), and by at most 0.03."], "outcome": "The top is a saddle that was converged on DFT's forces, with a negative curvature along its mode. DFT relaxations from its two sides gave the structures before and after it. Those could stop at 0.05 eV/Å, so either may be a shelf and no true minimum.", "top_above_the_reactants_eV": {"rev-vdW-DF2": 1.42, "r²SCAN+rVV10": 1.51, "optB88-vdW": 1.36, "RPBE": 1.44, "range": "0.15 eV, 10% of their mean size (0.15 eV without RPBE)"}, "reaction_energy_eV": {"rev-vdW-DF2": 0.35, "r²SCAN+rVV10": 0.34, "optB88-vdW": 0.29, "RPBE": 0.27, "range": "0.08 eV, 26% of their mean size (0.06 eV without RPBE)", "signs": "agree"}, "rates": {"about": "By transition-state theory, at kT/h over the highest in free energy of the top and the two sides, with no tunnelling, diffusion or count of equivalent paths. Where two fragments meet, a constant is per site, and is to be multiplied by both coverages. The adsorbate's atoms vibrate harmonically on a rigid slab, with imaginary modes and those under 50 cm⁻¹ raised to that, which understates the entropy of what is loosely bound.", "°C": [200, 300, 400], "forward": {"rev-vdW-DF2_zero_point_change_to_the_top_eV": -0.16, "rev-vdW-DF2_prefactor_over_the_top_at_300_°C_per_s": "1.0e+13", "log10_rate_constant_per_s": {"rev-vdW-DF2": [-0.5, 1.9, 3.6], "r²SCAN+rVV10": [-1.4, 1.1, 3.0], "optB88-vdW": [0.1, 2.4, 4.0], "RPBE": [-0.7, 1.7, 3.5], "range": [1.5, 1.3, 1.0], "range_without_RPBE": [1.5, 1.3, 1.0]}}, "backward": {"rev-vdW-DF2_zero_point_change_to_the_top_eV": -0.03, "rev-vdW-DF2_prefactor_over_the_top_at_300_°C_per_s": "6.1e+12", "log10_rate_constant_per_s": {"rev-vdW-DF2": [1.7, 3.6, 5.0], "r²SCAN+rVV10": [0.6, 2.8, 4.3], "optB88-vdW": [1.5, 3.5, 4.9], "RPBE": [0.6, 2.7, 4.3], "range": [1.1, 0.9, 0.7], "range_without_RPBE": [1.1, 0.8, 0.7]}}}, "in_rev-vdW-DF2": {"apart": {"CH2CHCH*": "C to 1 Mo and 1 Si; C to 1 Mo; C to 1 Si", "CHCHCH*": "C to 1 Mo and 1 Si; C to 1 Si", "H*": "H to 1 Si"}, "along_the_path": {"before": {"eV_against_the_top_on_the_structures_mesh": -0.91, "parting_C5–H6_Å": 1.11, "bonded": "C to 1 Si (×2)"}, "top": {"eV_against_the_top_on_the_structures_mesh": 0.0, "parting_C5–H6_Å": 1.67, "bonded": "C to 1 Si; C to 1 Mo and 1 Si; H to 1 Mo and 1 Si"}, "after": {"eV_against_the_top_on_the_structures_mesh": -0.15, "parting_C5–H6_Å": 2.29, "bonded": "C to 1 Si; C to 1 Mo and 1 Si; H to 1 Mo and 1 Si"}}, "at_the_top": {"bonds_to_the_slab_Å": {"C1–Si(s)": [1.87], "C5–Si(s)": [1.86], "C5–Mo(s)": [2.47], "H6–Mo(s)": [1.82], "H6–Si(s)": [1.9]}, "own_bonds_Å": {"C1–H2": 1.1, "C1–C3": 1.35, "C3–H4": 1.1, "C3–C5": 1.47, "C5–H7": 1.1}, "bader_charge_e": -1.69, "bader_charges_e": {"C1": -0.72, "H2": 0.03, "C3": -0.02, "H4": 0.03, "C5": -0.87, "H6": -0.19, "H7": 0.04}, "work_function_eV": {"clean": 4.58, "with_it": 4.31}, "d_band_centre_of_the_bonded_atoms_when_clean_eV": -0.28, "largest_move_of_a_slab_atom_Å": 0.65, "wavenumbers_cm-1": "839i 145 209 302 363 491 573 592 697 728 917 947 974 1103 1205 1291 1529 1552 2976 2997 3042", "structure_Å": "C1 0.00 0.00 1.81; H2 0.66 -0.41 2.58; C3 -1.26 0.35 2.14; H4 -1.58 0.29 3.19; C5 -2.31 0.77 1.20; H6 -2.02 2.25 0.48; H7 -3.14 1.33 1.67; Si(s) 0.62 0.20 0.06; Mo(s) -1.61 1.40 -1.08; Si(s) -2.98 -0.48 0.00; Si(s) -2.39 3.81 -0.52"}}, "run_times": ["a search for a fragment's poses with the learned potential PET-MAD (91 atoms): 816 s on 16 vCPUs (AMD EPYC).", "a search for a step's saddles with the learned potential PET-MAD (91 atoms): 675 s on 16 vCPUs (Intel Xeon).", "rev-vdW-DF2 search for a saddle and its ends in our DFT code, with the learned potential PET-MAD choosing the steps (91 atoms): 1,259 s on 16 vCPUs (AMD EPYC).", "rev-vdW-DF2 relaxation of a slab in our DFT code (84 atoms): 23 s on 16 vCPUs (AMD EPYC).", "rev-vdW-DF2 single point on a slab in our DFT code, with a search for lower electronic states, 3 runs (84 to 91 atoms): 16 to 265 s each on 16 vCPUs (AMD EPYC).", "r²SCAN+rVV10 single point on a slab in our DFT code, with a search for lower electronic states, 2 runs (84 to 91 atoms): 92 to 123 s each on 16 vCPUs (AMD EPYC).", "optB88-vdW single point on a slab in our DFT code, with a search for lower electronic states, 2 runs (84 to 91 atoms): 29 to 53 s each on 16 vCPUs (AMD EPYC).", "RPBE single point on a slab in our DFT code, with a search for lower electronic states, 2 runs (84 to 91 atoms): 31 to 41 s each on 16 vCPUs (AMD EPYC).", "searches for saddles and their ends with a learned potential, and not DFT (91 atoms): 21 s on one shared H100.", "rev-vdW-DF2 force constants of an adsorbate by finite differences in our DFT code, 2 runs (91 atoms): 196 to 362 s each on 16 vCPUs (AMD EPYC)."]}